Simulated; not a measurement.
{"formula": "AlPS4", "space_group": "P222", "property": "dielectric response", "method": {"name": "r²SCAN perturbation theory for the field, and r²SCAN+rVV10 finite displacements for the vibrations, at 0 K", "program": "dft", "known_error": "In our tests against measurements, in r²SCAN, electronic permittivities of main-group and closed-shell compounds were typically 4% too high (65 crystals), and static ones under 20 were 4% off (85, mostly measured at room temperature)."}, "notes": ["The indices and the reflectance, at normal incidence, hold well below the gap and above the vibrations, and the polarisability is by Clausius and Mossotti's relation. A single permittivity is a mean over directions, and the single index and the reflectance follow from the mean electronic permittivity. The principal indices are listed lowest first, and the birefringence is their spread.", "Tensors have x along a and y in the plane of a and b, and a Born tensor is that of the atom at its site's listed position, with a row for each direction of the field. An element's sites are numbered in the structure's order.", "The listed frequencies are harmonic, at Γ and transverse, with each degenerate set given once. Stability away from Γ wasn't calculated.", "The static permittivity is for a cell that keeps its shape, so it leaves out any part from a piezoelectric strain.", "The remaining notes are on the crystal's structure and ground state.", "A real form can lie above another if it is made at high pressure or temperature. DFT can also misrank two forms, as r²SCAN puts rutile above anatase, and hcp Co above bcc.", "The gap in r²SCAN+rVV10 is typically 20 to 30% too narrow, by our tests."], "caution": "Some of these results are doubtful; see the notes after them.", "values": {"static_permittivity": 4.91, "electronic_permittivity": 3.81, "ionic_permittivity": 1.09, "refractive_index": 1.95, "principal_refractive_indices": [1.897, 1.967, 1.992], "birefringence": 0.095, "reflectance_below_the_gap": 0.104, "electronic_polarisability_Å3_per_formula_unit": 17.5, "static_permittivity_tensor": [[5.23, 0, 0], [0, 5.41, 0], [0, 0, 4.08]], "electronic_permittivity_tensor": [[3.87, 0, 0], [0, 3.97, 0], [0, 0, 3.6]], "born_charges_e": [{"site": "Al1", "mean": 2.13, "tensor": [[4.08, 0, 0], [0, 1.07, 0], [0, 0, 1.25]]}, {"site": "Al2", "mean": 2.11, "tensor": [[1.02, 0, 0], [0, 3.84, 0], [0, 0, 1.48]]}, {"site": "P1", "mean": 2.37, "tensor": [[3.65, 0, 0], [0, 1.57, 0], [0, 0, 1.88]]}, {"site": "P2", "mean": 2.47, "tensor": [[1.55, 0, 0], [0, 4.17, 0], [0, 0, 1.69]]}, {"site": "S1", "mean": -1.12, "tensor": [[-1.89, 0.23, -0.21], [0.19, -0.68, 0.28], [-0.18, 0.36, -0.8]]}, {"site": "S2", "mean": -1.15, "tensor": [[-0.69, -0.17, -0.37], [-0.17, -1.98, -0.17], [-0.43, -0.15, -0.77]]}], "infrared_active_frequencies_cm-1": [36, 48, 58, 82, 84, 131, 135, 142, 144, 210, 210, 211, 218, 341, 342, 385, 395, 401, 402, 450, 451, 559, 573, 578, 579, 598, 599], "permittivity_that_each_adds": [0.01, 0.0, 0.01, 0.0, 0.0, 0.01, 0.01, 0.04, 0.02, 0.0, 0.0, 0.0, 0.0, 0.02, 0.01, 0.0, 0.0, 0.0, 0.0, 0.41, 0.38, 0.09, 0.04, 0.0, 0.03, 0.01, 0.0], "other_optical_frequencies_cm-1": [142, 155, 351, 354, 426, 427], "highest_polar_longitudinal_frequency_cm-1": 604}, "structure": {"cell": {"a": 5.639, "b": 5.643, "c": 9.51}, "sites": [["Al", "1a", 0, 0, 0], ["Al", "1f", 0.5, 0, 0.5], ["P", "1b", 0.5, 0, 0], ["P", "1h", 0.5, 0.5, 0.5], ["S", "4u", 0.275, 0.2076, 0.8816], ["S", "4u", 0.2889, 0.2761, 0.3838]], "relaxed_in": "r²SCAN+rVV10", "starting_structure": "a measured one from the Crystallography Open Database"}, "ground_state": {"method": "r²SCAN+rVV10", "program": "dft", "energy_above_hull_meV_per_atom": 23, "magnetic_order": "none"}, "notes_on_the_results": {"notes": ["Of the 1.09 that the ions add to the mean permittivity, 0.41 comes from the vibration at 450 cm⁻¹ (kinetic energy 44% Al, 32% S and 24% P), 0.38 from that at 451 cm⁻¹ (41% Al, 32% S and 27% P) and 0.09 from that at 559 cm⁻¹ (49% P and 41% S). The polar vibrations' mean frequency, weighted by what each adds and taken over inverse squares, is 366 cm⁻¹. That leaves out those under 142 cm⁻¹, which together add only 0.04.", "The lowest optical vibration's kinetic energy is 80% S and 10% Al, and the highest one's 49% P, 27% S and 24% Al.", "The stiffness against its softest strain is too small, or too uncertain, to tell whether the structure is mechanically stable.", "The remaining notes are on the crystal's structure and ground state.", "Its volume ends 5% larger than in the measured structure from which it began, which is beyond the usual error.", "The crystal lies 23 meV per atom above another structure of this formula, one built by analogy with a form of GaPS₄, in space group P2_1/c."]}, "run_times": {"this_property": ["r²SCAN+rVV10 finite-difference Γ-point phonons with their ground state (12 atoms, 36 k-points): 50 s on 16 vCPUs (AMD EPYC).", "r²SCAN DFPT permittivity and Born charges with their ground state (12 atoms, 36 k-points, further k-points of its own for the field's response): 18 s on 16 vCPUs (AMD EPYC).", "Together these used 18 vCPU-minutes."]}}